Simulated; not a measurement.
{"step": "Ru(acac)2(CO)2* + O* → Ru(acac)2(CO)* + CO2*", "abbreviations": {"acac": "acetylacetonate, C5H7O2"}, "face": "Ru(10-15)", "about": "Part of a network of reactions for the thermal atomic layer deposition of Ru on itself. The slab was cut from the crystal at rev-vdW-DF2's lattice (a = 2.711, c = 4.276 Å), and is 7.2 Å thick, with its lowest 50% of atoms held. It has narrow (0001) terraces, between steps of both close-packed sorts. In rev-vdW-DF2's tests of this slab with Cl, CO and an adatom, a finer k-mesh than the energies' moved an energy of adsorption by up to 0.01 eV (0.6%), a wider cell (where the site was the same) by 0.01 eV (0.6%), and more held layers by 0.13 eV (7.0%), where the percentages are of those energies' mean size.", "method": "Plane-wave PAW DFT in our DFT code. rev-vdW-DF2 made the structures and vibrations, from starts that learned potentials proposed, and r²SCAN+rVV10, optB88-vdW and RPBE are single points on those structures. optB88-vdW is close kin to rev-vdW-DF2, so their agreement shows little, and RPBE has no dispersion, so it binds large fragments too weakly. A star marks what is adsorbed. Each fragment is alone in its cell on a clean face, where a film that grows is crowded and rough. Energies are electronic, with no zero-point energy unless they say so. The slab is Ru100, with its lowest 50 atoms held, in a cell of 1.69 nm² by 27.5 Å, with a dipole correction. Its k-mesh is 2×2 shifted for structures and 2×2 shifted for energies, which are extrapolated from a Gaussian smearing of 0.2 eV. Each energy had a search for lower electronic states. rev-vdW-DF2's also tested for a magnet, and the other methods have spin only where it found one. Wavenumbers are with the slab held still, so by the reduced mass the stretch of a bond to one of its atoms is too low, by up to about half where that atom is much the lighter. Reactants and products are each at their lowest found, and apart, from runs that aren't among those timed here. For a metal complex that any cycle doses, a whole silane, H2, O2, O3 and N2O, that is only among the forms in which it lands from the gas. Atoms count as bonded within 1.22 times the sum of their covalent radii plus 0.1 Å, and hollows of different stacking aren't told apart.", "search": "The learned potential PET-MAD began 36 scans and 80 guesses with the bonds half made, and refined the lowest. Another learned potential climbed from 32 copies of the lowest tops. A second search began from a low pose of Ru(acac)2(CO)2* that DFT had relaxed. DFT tried 3 of the lowest paths, and a lower one may exist. Moves between sites and conformers are taken to be faster than the step. One calculator jumped between all these structures, which is the likely cause of any warning on its trajectory's energy.", "known_errors": ["Against 15 barriers of small molecules on Ru, Rh, Ir and NiAl, derived from measurements (three are those of functionals that match molecular beams, one of them RPBE), the mean absolute error was 0.41 eV (46% of the mean size) in rev-vdW-DF2, 0.50 (55%) in r²SCAN+rVV10, 0.35 (39%) in optB88-vdW and 0.16 (18%) in RPBE. On average rev-vdW-DF2 put the 7 from the gas 0.56 eV (77%) too low, the 5 splittings on the surface 0.29 eV (31%) too low and the 3 recombinations 0.28 eV (22%) too high. In rev-vdW-DF2, 29 differences between them of over 0.2 eV (0.87 on average) were 58% off, and 86% had the right sign. So rev-vdW-DF2 missed our pass mark (0.2 eV and 25%, with differences under 50% off and 85% right in sign). RPBE met it. Trends between faces are barely tested. No measured case had a halogen, a precursor or a large ligand, or was on Mo or a silicide.", "In all 26 whole reactions that were checked against tabulated enthalpies (of metal halides, carbonyls and RuO₄), all four methods put the way from the gaseous precursor to the film too far uphill, by a mean 1.6 to 1.9 eV a molecule (47% to 57% of the mean size). Their spread doesn't show this error, and how it's shared among the steps is unknown.", "A random 162 steps were searched again on PET-MAD alone, about three times as hard and from another seed. In rev-vdW-DF2 its top was over 0.1 eV lower (about 14% of a typical barrier) in 24, and that much higher in 11. Only 10 of the lower ones were converged saddles that lead to the products, and those were at most 0.5 eV lower.", "As a test of the program alone, VASP made r²SCAN+rVV10 single points on the same structures for 1099 steps of smaller fragments without spin. Its barriers differed from our DFT code's by a mean 0.004 eV (0.6% of their mean size), and by at most 0.03."], "outcome": "On the lowest proposed path DFT couldn't converge this step's saddle, so the barrier is only an estimate, which may be too high or too low. The top is no stationary point: DFT relaxed it with its reacting coordinates held where PET-MAD's path was highest, and with springs on any other bond within the adsorbate that was about to part. Its distances from the slab were held too, as a first relaxation slid away from that point or was otherwise unsound. ", "reaction_energy_eV": {"rev-vdW-DF2": -1.27, "r²SCAN+rVV10": -1.45, "optB88-vdW": -1.19, "RPBE": -0.68, "range": "0.77 eV, 67% of their mean size (0.26 eV without RPBE)", "signs": "agree"}, "in_rev-vdW-DF2": {"apart": {"Ru(acac)2(CO)2*": "Ru to 2 Ru; C to 1 Ru (×3); O to 1 Ru (×3); C to 3 Ru", "O*": "O to 2 Ru", "Ru(acac)2(CO)*": "Ru to 5 Ru; C to 2 Ru; O to 1 Ru (×3); C to 1 Ru (×4)", "CO2*": "O to 1 Ru; C to 1 Ru; O to 2 Ru"}, "at_the_top": {"bonds_to_the_slab_Å": {"Ru1–Ru(s)": [2.59, 2.68, 2.9], "C6–Ru(s)": [2.1], "O7–Ru(s)": [2.08], "C8–Ru(s)": [2.19], "C16–Ru(s)": [2.51], "H18–Ru(s)": [1.95], "C20–Ru(s)": [2.36], "C22–Ru(s)": [2.21], "C30–Ru(s)": [2.09, 2.16, 2.25], "O31–Ru(s)": [2.13], "C32–Ru(s)": [1.97], "O34–Ru(s)": [1.92, 2.14]}, "own_bonds_Å": {"C2–C6": 1.51, "Ru1–O7": 2.09, "C6–O7": 1.37, "C6–C8": 1.48, "C8–C10": 1.48, "C10–C11": 1.5, "C10–O15": 1.25, "C16–H18": 1.17, "C16–C20": 1.5, "Ru1–O21": 2.02, "C20–O21": 1.31, "C20–C22": 1.46, "C22–C24": 1.44, "C24–C25": 1.5, "Ru1–O29": 2.1, "C24–O29": 1.27, "Ru1–C30": 2.01, "C30–O31": 1.27, "C32–O33": 1.18, "C32–O34": 1.75}, "bader_charge_e": -1.89, "bader_charges_e": {"Ru1": 1.01, "C2": 0.02, "C6": 0.44, "O7": -0.94, "C8": -0.16, "C10": 0.88, "C11": 0.01, "O15": -1.08, "C16": -0.05, "C20": 0.61, "O21": -1.04, "C22": -0.16, "C24": 0.8, "C25": -0.0, "O29": -1.08, "C30": 0.34, "O31": -1.04, "C32": 1.01, "O33": -1.13, "O34": -0.8}, "work_function_eV": {"clean": 4.87, "with_it": 4.48}, "d_band_centre_of_the_bonded_atoms_when_clean_eV": -1.41, "largest_move_of_a_slab_atom_Å": 0.24, "wavenumbers_cm-1": "430i 27 60 69 71 82 92 102 115 122 133 137 147 156 161 168 178 183 190 205 222 228 252 256 265 267 281 304 309 320 338 376 386 402 414 419 427 447 456 460 491 509 530 542 569 580 624 632 648 665 774 829 849 879 907 928 954 956 965 981 987 1002 1006 1011 1114 1121 1168 1198 1213 1249 1296 1324 1331 1334 1337 1342 1384 1386 1403 1405 1412 1415 1429 1437 1469 1488 1551 1802 2137 2911 2932 2934 2983 2987 2989 3001 3006 3013 3049 3060 3064 3072"}}, "notes": ["Whatever has over nine atoms other than H is in a wider cell than the rest. Each energy is taken against its own cell's clean slab."], "run_times": ["a search for a fragment's poses with the learned potential PET-MAD (133 atoms): 3,093 s on 16 vCPUs (AMD EPYC).", "a search for a step's saddles with the learned potential PET-MAD, 2 runs (134 atoms): 5,726 to 6,273 s each on 16 vCPUs (AMD EPYC, Intel Xeon).", "rev-vdW-DF2 search for a saddle and its ends in our DFT code, with the learned potential PET-MAD choosing the steps, 2 runs (134 atoms): 7,107 to 23,735 s each on 16 vCPUs (AMD EPYC).", "rev-vdW-DF2 relaxation of a slab in our DFT code (100 atoms): 60 s on 16 vCPUs (AMD EPYC).", "rev-vdW-DF2 single point on a slab in our DFT code, with a search for lower electronic states, 3 runs (100 to 134 atoms): 54 to 817 s each on 16 vCPUs (AMD EPYC).", "r²SCAN+rVV10 single point on a slab in our DFT code, with a search for lower electronic states, 2 runs (100 to 134 atoms): 340 to 431 s each on 16 vCPUs (AMD EPYC).", "optB88-vdW single point on a slab in our DFT code, with a search for lower electronic states, 2 runs (100 to 134 atoms): 97 to 152 s each on 16 vCPUs (AMD EPYC, Intel Xeon).", "RPBE single point on a slab in our DFT code, with a search for lower electronic states, 2 runs (100 to 134 atoms): 89 to 120 s each on 16 vCPUs (Intel Xeon).", "searches for saddles and their ends with a learned potential, and not DFT (134 atoms): 43 s on one shared H100.", "rev-vdW-DF2 relaxation of a held top in our DFT code, with the learned potential PET-MAD choosing the steps, 2 runs (134 atoms): 381 to 420 s each on 16 vCPUs (AMD EPYC, Intel Xeon).", "rev-vdW-DF2 force constants of an adsorbate by finite differences in our DFT code, 6 runs (134 atoms): 1,557 to 2,623 s each on 16 vCPUs (AMD EPYC, Intel Xeon)."]}